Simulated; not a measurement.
{"formula": "GaN", "space_group": "P6_3mc", "property": "the elastic constants, and the bulk, shear and Young's moduli", "method": {"name": "small strains, starting from the crystal as relaxed in SCAN", "program": "VASP 6.6.1", "run_in": "SCAN", "as_run": ["VASP strained the relaxed crystal, in SCAN."], "in_general": "The cell is strained slightly along each independent direction, its atoms are relaxed, and the elastic constants are read from the stresses, in the ground state's own method and magnetic order. The moduli are Hill's means for a dense polycrystal at 0 K. They say how a perfect crystal gives at first, and nothing of when it yields or breaks. Our DFT code, VASP or ABINIT gives the forces and stresses, and our own scripts fit the constants to them. Outside our DFT code they also relax the atoms, and they correct VASP's stress for its cutoff."}, "notes": ["VASP strained the relaxed crystal, in SCAN."], "values": {"bulk_modulus_in_GPa": 203, "shear_modulus_in_GPa": 118, "Young's_modulus_in_GPa": 296}, "structure": {"cell": {"a": 3.184, "c": 5.183}, "sites": [["Ga", "2b", "1/3", "2/3", 0], ["N", "2b", "1/3", "2/3", 0.3771]], "relaxed_in": "SCAN", "starting_structure": "a calculated one from the Materials Project"}, "notes_on_the_results": {"notes": ["Elastic constants in GPa (atoms relaxed under strains of about 1%, x along a and y in the plane of a and b): C₁₁ = 373, C₁₂ = 142, C₁₃ = 94.9, C₃₃ = 419, C₄₄ = 102.", "A polycrystal, by Hill's mean: bulk modulus 203 GPa, shear modulus 118 GPa, Young's modulus 296 GPa, Poisson's ratio 0.26."]}, "run_times": {"this_calculation": ["The learned potential PET-OMat, finite-difference Hessian to precondition DFT's relaxation, 4 runs (4 atoms): 8 to 9 s each on 4 vCPUs (AMD EPYC), summing to 33 s.", "VASP, SCAN relaxation in a fixed cell for the elastic constants, 2 runs (4 atoms, 486 k-points, 3 steps): 3.2 to 4.0 min each on 4 vCPUs (Intel Xeon).", "VASP, SCAN relaxation in a fixed cell for the elastic constants, 2 runs (4 atoms, 486 k-points, 4 steps): 5.3 to 8.9 min each on 16 vCPUs.", "Together these used 4.3 vCPU-hours."]}}